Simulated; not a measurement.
{"formula": "Sr2ZnBi2", "space_group": "Cmc2_1", "property": "refractive index and optical absorption", "method": {"name": "r²SCAN+rVV10 by independent particles, moved to HSE06's gap, without excitons, local fields, phonons or spin–orbit coupling", "program": "dft", "known_error": "In our test on PbTe, whose gap spin–orbit coupling nearly closes, this method falsely made it a solar cell of 28% efficiency."}, "notes": ["The remaining notes are on the crystal's structure and ground state.", "Without spin–orbit coupling, the gap in r²SCAN+rVV10 of a compound of Pb, Bi or Po can be far wider than the real one, as it is in PbTe and Bi₂Te₃.", "With spin–orbit coupling a gap in r²SCAN+rVV10 is usually too narrow, so it needn't be nearer the real one than the gap without."], "caution": "Some of these results are doubtful; see the notes after them.", "values": {"refractive_index_at_long_wavelengths": 3.64, "electronic_permittivity": 13.3, "refractive_index_at_589_nm": 4.31, "refractive_index_at_589_nm_by_polarisation": {"along a": 4.39, "along b": 4.24, "along c": 4.29}, "birefringence_at_long_wavelengths": 0.09, "birefringence_at_589_nm": 0.151, "abbe_number": null, "onset_of_direct_absorption_at_1_per_μm_eV": 0.54, "onset_above_band_gap_eV": 0.1, "onset_of_direct_absorption_at_10_per_μm_eV": 1.78, "direct_absorption_at_589_nm_per_μm": 16, "efficiency_of_an_ideal_solar_cell_0.5_μm_thick_by_direct_absorption_percent": 11.0}, "structure": {"cell": {"a": 4.759, "b": 17.788, "c": 7.866}, "sites": [["Sr", "4a", 0, 0.0222, 0], ["Sr", "4a", 0, 0.207, 0.3147], ["Zn", "4a", 0, 0.4122, 0.1533], ["Bi", "4a", 0, 0.1652, 0.7371], ["Bi", "4a", 0, 0.4312, 0.7837]], "relaxed_in": "r²SCAN+rVV10", "starting_structure": "a calculated one from the Open Quantum Materials Database"}, "ground_state": {"method": "r²SCAN+rVV10", "program": "dft", "energy_above_hull_meV_per_atom": 20, "magnetic_order": "none"}, "notes_on_the_results": {"notes": ["Spin–orbit coupling takes much of HSE06's gap, so this spectrum, which lacks it, may be far from the real one.", "Every transition is moved up by 0.15 eV, which makes the least direct gap 0.44 eV, as in HSE06. That is also its band gap.", "The transition across r²SCAN+rVV10's least direct gap, at Γ, is allowed: its Kane energy 2|p|²/m is 1.44 eV, as a mean over polarisations (4.3 along a, 0.00 along b and 0.00 along c). Another strong transition lies only 0.08 eV higher, and isn't counted.", "The polarisations' onsets lie close together: their spread, from where one reaches 1 per μm to where all do, is 0.07 eV.", "Up to 7 eV, the mean ε₂, smoothed by 0.1 eV, has a peak of 20 at 2.7 eV.", "Light of 589 nm lies above the direct gap, so the index there is the real part of a complex one, which we haven't tested and which can change fast with the wavelength. The mean index rises by 0.4392 from 656 to 486 nm, for an Abbe number of 7.6, which doesn't count, since the crystal absorbs at or near those wavelengths.", "Sunlight (AM1.5G) offers 66.8 mA/cm² above the band gap of 0.44 eV, of which a film 500 nm thick on a mirror, with no reflection at its front, absorbs 64.0. With only the radiative loss of a perfect absorber with that gap, a film's efficiency would be 11.0%.", "Spin–orbit coupling, which is left out, leaves little or no band gap, and may move the onsets too. A solar cell's efficiency could be far from this one.", "The onsets share the error of HSE06's gap. In our tests on 27 semiconductors to which it gave under 1 eV, HSE06 missed the measured gap by 0.2 eV on average.", "The remaining notes are on the crystal's structure and ground state.", "The crystal lies 20 meV per atom above another structure of this formula, one built by analogy with a form of Ba₂ZnBi₂, in space group Ibam."]}, "run_times": {"this_property": ["HSE06 single point with band energies, 2 runs (10 atoms, 48 k-points): 26 s (bands at 1 k-point) and 39 s (bands at 4 k-points) on 16 vCPUs (AMD EPYC).", "r²SCAN+rVV10 single point with independent-particle optics (10 atoms, 135 k-points, 140 bands, k·p interpolation between the k-points): 2.0 min on 4 vCPUs (Intel Xeon).", "r²SCAN+rVV10 single point with independent-particle optics (10 atoms, 135 k-points, 1 k-point for the optics, 34 empty bands): 54 s on 4 vCPUs (AMD EPYC).", "Together these used 29 vCPU-minutes."]}}